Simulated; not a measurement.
{"formula": "La2SiO5", "space_group": "P2_1/c", "property": "core-level shift in X-ray photoemission", "of": {"line": "O 1s", "reference": "IrO₂, in space group 136"}, "method": {"name": "r²SCAN without spin–orbit coupling, with a core electron taken out of one atom in a supercell of 64 atoms, and the valence electrons relaxed (ΔSCF). Our own script subtracts the reference crystal's result", "program": "VASP 6.6.1, with our DFT code and pydefect 0.10.1 for a charged supercell's images", "known_error": "In our tests on 16 lines of oxides with a gap, 11 shifts were 0.4 to 1.5 eV above the measured ones, by 1.1 on average, and the others, which were Ti's and those of the narrow-gap Bi₂O₂Se, were up to 0.8 below them."}, "notes": ["The hole leaves the supercell charged. The screening part includes a correction of +0.57 eV for its periodic images, with the electrons' permittivity of 3.5 to 3.7 that our DFT code gives in r²SCAN.", "Counted from the valence band's top, as the known error's measurements of such crystals are too, a shift tells as much of that top as of the atom's charge. Counted from the Fermi level, as most spectra are, the line would lie higher by up to that top's real distance from the conduction band. The top is r²SCAN's, whose error differs between kinds of state, so a small shift between two crystals with unlike tops may be the functional's.", "The sites of O are numbered as the structure lists them, and a value without a site is the mean over its atoms.", "A positive shift is a higher binding energy than the reference's. The initial-state part is from the level's depth in the ground state, and the screening part is positive where the hole is screened less well than in the reference. Satellites, vibrations and surfaces are left out.", "The level's depth is from the crystal's own cell, and the screening part from two runs of the supercell with the same settings, with the hole and without. There the hole's atom is a species of its own, and the others may have softer PAW files.", "The reference was calculated at its measured structure.", "The remaining notes are on the crystal's structure and ground state.", "A crystal with this formula and space group has been made, but this one began from another, predicted structure, and needn't have the same arrangement of atoms.", "The gap in r²SCAN is typically 20 to 30% too narrow, by our tests."], "values": {"binding_energy_from_the_valence_band_top_eV": 528.0, "binding_energy_shift_eV": -2.0, "initial_state_part_eV": -3.96, "screening_part_eV": 1.95, "binding_energy_from_the_valence_band_top_by_site_eV": {"O1": 528.29, "O2": 528.34, "O3": 527.23, "O4": 528.37, "O5": 527.76}, "binding_energy_shift_by_site_eV": {"O1": -1.71, "O2": -1.66, "O3": -2.77, "O4": -1.63, "O5": -2.24}, "initial_state_part_by_site_eV": {"O1": -3.78, "O2": -3.75, "O3": -4.23, "O4": -3.74, "O5": -4.28}, "screening_part_by_site_eV": {"O1": 2.07, "O2": 2.09, "O3": 1.46, "O4": 2.11, "O5": 2.04}, "counted_from": "the valence band's top", "reference_counted_from": "the Fermi level"}, "structure": {"cell": {"a": 4.28, "b": 10.501, "c": 10.494, "beta": 90.72}, "sites": [["La", "4e", 0.2398, 0.0626, 0.139], ["La", "4e", 0.2447, 0.7081, 0.0787], ["Si", "4e", 0.3325, 0.1359, 0.7004], ["O", "4e", 0.2322, 0.2476, 0.2987], ["O", "4e", 0.2336, 0.5137, 0.2216], ["O", "4e", 0.2471, 0.5973, 0.4821], ["O", "4e", 0.2617, 0.1863, 0.5557], ["O", "4e", 0.2928, 0.6339, 0.7675]], "relaxed_in": "r²SCAN", "starting_structure": "a calculated one from the Alexandria database"}, "ground_state": {"method": "r²SCAN", "program": "our DFT code", "energy_above_hull_meV_per_atom": 66, "magnetic_order": "none"}, "notes_on_the_results": {"notes": ["The remaining notes are on the crystal's structure and ground state.", "The crystal lies 66 meV per atom above another structure of this formula, one from the Materials Project in space group P2_1/c too but with its atoms arranged differently."]}, "run_times": {"this_property": ["Our DFT code, r²SCAN DFPT permittivity and Born charges with their ground state (32 atoms, 24 k-points, further k-points of its own for the field's response): 29 s on 16 vCPUs (AMD EPYC).", "pydefect, image-charge correction: 1 s on 4 vCPUs (AMD EPYC).", "Its runs, timed or not, include those on its reference."]}}